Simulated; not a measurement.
{"formula": "ScRh2Cu", "space_group": "P4/mmm", "property": "relaxed structure and formation energy", "method": {"name": "r²SCAN", "program": "dft", "known_error": "On alloys and other crystals with few anions or none in our tests, it missed measured formation enthalpies by 0.05 eV per atom and volumes by 1.5% on average. Its competing phases and elements may have used any of our builds. Put on one zero, their energies agreed within 0.13 meV per atom in nine of ten, but about one magnetic run in fifty ended in another state."}, "notes": ["The hull is built from a list of measured and predicted phases of these elements, in the same method. Most of those were relaxed by a learned potential and then loosely by DFT, which in a few left the potential's cell as it was.", "In our tests the cohesive energies of 22 transition metals missed by 0.4 eV per atom on average, and a compound carries its elements' errors in proportion.", "The states at the Fermi level are averaged over about 0.1 eV.", "The formation energy is relative to hcp Sc (ferromagnetic in r²SCAN, unlike the real metal; the moments lower that metal by about 40 meV per Sc atom), fcc Rh and fcc Cu.", "Our list of phases has no other structure of this formula, so none was compared."], "caution": "Some of these results are doubtful; see the notes after them.", "values": {"formation_energy_eV_per_atom": -0.558, "energy_above_hull_meV_per_atom": 37, "cohesive_energy_eV_per_atom": 5.26, "band_gap_eV": 0.0, "states_at_fermi_level_per_eV_per_atom": 1.0, "unenhanced_sommerfeld_coefficient_mJ_per_K2_per_mol_of_atoms": 2.36, "density_g_per_cm3": 9.08, "volume_Å3_per_atom": 14.36, "magnetic_order": "ferromagnetic", "kind_of_order_is_decided_in_this_method": true, "net_moment_μB_per_formula_unit": 0.59, "dimensions_of_bonding": 3, "is_polar": false, "nearest_neighbours_Å": {"Rh–Cu": 2.69, "Sc–Rh": 2.69}, "neighbours": {"Sc": "8 Rh at 2.69 Å and 4 Cu at 2.81 Å [cuboctahedron]", "Rh": "4 Sc at 2.69 Å, 4 Cu at 2.69 Å and 4 Rh at 2.81 Å [cuboctahedron]", "Cu": "8 Rh at 2.69 Å and 4 Sc at 2.81 Å [cuboctahedron]"}, "shortest_distances_of_other_pairs_Å": {"Sc–Sc": 3.64, "Cu–Cu": 3.64}, "lowest_mixture_of_other_formulas": [{"formula": "ScRh3", "space_group": "Pm-3m", "share_of_atoms": 0.4, "formation_energy_eV_per_atom": -0.646, "structure_is_from": "the Materials Project"}, {"formula": "Sc3Rh4Cu", "space_group": "R-3m", "share_of_atoms": 0.4, "formation_energy_eV_per_atom": -0.841, "structure_is_from": "Alexandria"}, {"formula": "Cu", "share_of_atoms": 0.2}], "energy_above_that_mixture_meV_per_atom": 37}, "structure": {"cell": {"a": 3.971, "c": 3.644}, "sites": [["Sc", "1a", 0, 0, 0], ["Rh", "2e", 0, 0.5, 0.5], ["Cu", "1c", 0.5, 0.5, 0]], "relaxed_in": "r²SCAN", "before_relaxation": {"source": "a calculated one from the Alexandria database", "space_group": "P4/mmm", "cell": {"a": 3.965, "c": 3.704}, "sites": [["Sc", "1a", 0, 0, 0], ["Rh", "2e", 0, 0.5, 0.5], ["Cu", "1c", 0.5, 0.5, 0]]}}, "notes_on_the_results": {"notes": ["DFT reaches this structure both by itself and after a learned potential has taken the relaxation's first steps. No distortion of lower symmetry was looked for, except any that an order of spins or orbitals brings, so the crystal may be unstable against one.", "DFT often gives a metal weak moments that the real one lacks, so this one's may not be real."]}, "run_times": {"relaxation_and_ground_state": ["The learned potential PET-MAD, first guess at the structure, which DFT may not use (4 atoms): 12 s on 4 vCPUs (Intel Xeon).", "r²SCAN single point, 10 runs: from 5 s (4 atoms, 150 k-points, spin-polarised) to 24 s (8 atoms, 300 k-points, spin-polarised, light settings) on 4 vCPUs (AMD EPYC), summing to 2.3 min.", "r²SCAN relaxation, 3 runs (4 atoms, spin-polarised): from 11 s (250 k-points, 4 steps) to 20 s (686 k-points, 6 steps) on 4 vCPUs (AMD EPYC), summing to 46 s.", "r²SCAN relaxation, 2 runs (4 atoms, 3,600 k-points): 15 s (7 steps) and 17 s (spin-polarised, 5 steps) on 16 vCPUs (AMD EPYC).", "r²SCAN single point with band energies (4 atoms, 3,600 k-points, bands at 333 k-points, spin-polarised): 14 s on 16 vCPUs (AMD EPYC).", "Together these used 25 vCPU-minutes."]}}